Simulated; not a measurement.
{"formula": "Co2WGa", "space_group": "P4/mmm", "property": "orbital make-up of the electronic states", "method": {"name": "r²SCAN, with Löwdin's projections of the states", "program": "our DFT code", "known_error": "In our tests on 61 crystals, our DFT code and VASP agreed within 0.05 eV on a centre and 1 point on a share nine times in ten, but another choice of orbitals often changes a share by 10 to 60% of itself, and typically moves a centre by 0.1 eV, or by 0.3 for an early metal's d and 0.7 for a metal's p."}, "notes": ["Our DFT code projects the states on free atoms' orbitals, made orthogonal by Löwdin's method, and our own script averages over energy, so counts and shares are approximate.", "A shell's centre is the mean energy of the middle 80% of its filled states, over all its element's atoms, and its marks are the means around their 10% and 90% points. Its count includes its share of the bonds, so a formally empty shell has one too.", "Energies are from the Fermi level, and states are counted down to −12 eV, or −17 for W 5d, Ga 4s and Ga 4p. A shell may have gaps between its marks, so its centre is a mean and needn't be a level. Weight in a distant band can pull a mark far out, and the centre too.", "Densities of states are of both spins, and are converged to about 5%, except beside narrow peaks and in dips. Those at the Fermi level are averaged over about 0.1 eV, so beside a steep edge they take in its tail.", "The rest of the states lies in shells that aren't named, such as most elements' outer s, or in no orbital, as between the atoms. Most metals' empty p shells aren't projected on, so their neighbours' counts and shares take in part of that weight.", "These states are calculated without spin–orbit coupling, which would split W 5d.", "The remaining notes are on the crystal's structure and ground state.", "r²SCAN puts the magnetic metals Cr, Fe and Co too low in energy beside many of their compounds, so one that has been made can seem unstable, most of all where that element is among its competing phases.", "r²SCAN can give a metal moments that are too large, or that the real one lacks, and can choose the wrong order."], "values": {"filled_shells": {"Co 3d": {"electrons_per_atom": 7.8, "centre_eV": -2.65, "lower_mark_eV": -4.6, "upper_mark_eV": -1.2}, "W 5d": {"electrons_per_atom": 5.0, "centre_eV": -3.25, "lower_mark_eV": -5.5, "upper_mark_eV": -0.9}, "Ga 4s": {"electrons_per_atom": 1.1, "centre_eV": -8.03, "lower_mark_eV": -11.2, "upper_mark_eV": -3.8}, "Ga 4p": {"electrons_per_atom": 2.5, "centre_eV": -4.78, "lower_mark_eV": -9.2, "upper_mark_eV": -1.6}}, "states_at_the_fermi_level_per_eV_per_atom": 0.32, "mean_states_per_eV_per_atom_in_ranges_from_the_fermi_level": {"−1.5 to 0 eV": 0.64, "−0.3 to 0 eV": 0.38, "0 to 0.3 eV": 0.41, "0 to 1.5 eV": 0.73}, "shares_at_the_fermi_level_percent": {"Co 3d": 52, "W 5d": 34, "Ga 4p": 5, "Ga 4s": 1, "the rest": 7}, "states_at_the_fermi_level_per_eV_per_atom_of_its_element": {"Co 3d": 0.33, "W 5d": 0.43, "Ga 4s": 0.014, "Ga 4p": 0.069}}, "structure": {"cell": {"a": 2.757, "c": 6.59}, "sites": [["Co", "2g", 0, 0, 0.2646], ["W", "1c", 0.5, 0.5, 0], ["Ga", "1d", 0.5, 0.5, 0.5]], "relaxed_in": "r²SCAN", "starting_structure": "a calculated one from the Alexandria database"}, "ground_state": {"method": "r²SCAN", "program": "our DFT code", "energy_above_hull_meV_per_atom": 47, "magnetic_order": "antiferromagnetic"}, "notes_on_the_results": {"notes": ["Within 1.5 eV of the Fermi level the density of states, per eV and atom and averaged over about 0.1 eV, is highest (1.61) at −1.45 eV. Within 1.5 eV of the Fermi level it is lowest (0.31) at +0.05 eV."]}, "run_times": {"this_property": ["Our DFT code, r²SCAN single point with density of states (8 atoms, 10×10×10 k-mesh, 18×18×18 k-mesh for the density of states, spin-polarised): 35 s on 16 vCPUs (AMD EPYC)."]}}